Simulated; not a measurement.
{"formula": "LiCuNp2O2Se2", "space_group": "P-4m2", "property": "Mössbauer parameters", "of": {"nucleus": "237Np"}, "method": {"name": "r²SCAN", "program": "dft", "known_error": "In our tests its isomer shifts missed 6 measured ones by 6 mm/s on average, of a range of 92."}, "notes": ["The parameters are for atoms at rest. They are calculated with harder PAW data than usual. Velocities are for the γ ray of 59.54 keV. The coupling is eQVzz, for the ground level's tabulated quadrupole moment Q of +3886 mb (Stone, IAEA, INDC(NDS)-0833, 2021).", "The isomer shift is against NpAl₂, from the density at the nucleus by a straight line that is fitted to the measured shifts of 6 sites. So few sites, of which only one is in a metal, make the known error itself unsure. The one of Np(VI) was missed by 16 mm/s when it was left out of the fit. We haven't compared this nucleus's calculated couplings with measured ones.", "Spin–orbit coupling is left out, which can move the gradients at and beside Np. In our tests it moved some heavy elements' by next to nothing, and Bi's in Bi₂Se₃ by over half.", "The gradients are those of the magnetic state, whose order, uneven filling of the orbitals or slight distortion can give a site a gradient or an asymmetry that the structure's symmetry forbids.", "The remaining notes are on the crystal's structure and ground state.", "A partly filled 5f shell has several states in r²SCAN, and a calculation can end in one that is up to 0.1 eV per atom above the lowest, with another gap and another ranking of the magnetic orders.", "The ground state's moments on neptunium are the spins alone, without the orbital moments that spin–orbit coupling brings. The real moments on neptunium, and their order, may be quite different, or they may vanish.", "r²SCAN puts the filled 5f levels of neptunium too high and the empty ones too low, so the real gap may be much wider than r²SCAN's.", "r²SCAN can choose the wrong magnetic order, or give one to a crystal that really has none."], "structure": {"cell": {"a": 3.973, "c": 8.763}, "sites": [["Li", "1a", 0, 0, 0], ["Cu", "1b", 0.5, 0.5, 0], ["Np", "2g", 0, 0.5, 0.3574], ["O", "1c", 0.5, 0.5, 0.5], ["O", "1d", 0, 0, 0.5], ["Se", "2g", 0, 0.5, 0.8275]], "relaxed_in": "r²SCAN", "starting_structure": "a calculated one from the Open Quantum Materials Database"}, "values": {"sites": {"Np": {"isomer_shift_mm_per_s": 24, "quadrupole_coupling_mm_per_s": null}}}, "ground_state": {"method": "r²SCAN", "program": "dft", "energy_above_hull_meV_per_atom": 70, "magnetic_order": "antiferromagnetic"}, "notes_on_the_results": {"notes": ["At Np the calculation gives a quadrupole coupling eQVzz of +42.57 mm/s, from Vzz = +21.8 along c and η = 0.20, with Vzz in 10²¹ V/m².", "No quadrupole coupling is given as a value, since the f shell may be partly filled, and this calculation can't be relied on for which of its orbitals are filled.", "No hyperfine field is given, since at Np it usually comes mostly from the 5f electrons' orbital moment, which needs spin–orbit coupling."]}, "run_times": {"this_property": ["r²SCAN single point with electric field gradients (16 atoms, 150 k-points, spin-polarised, 800 eV cutoff): 5.9 min on 16 vCPUs (Intel Xeon)."]}}